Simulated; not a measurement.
{"formula": "KNaCuBr3", "space_group": "P2_1/m", "property": "band gap", "method": {"name": "HSE06, without phonons or spin–orbit coupling, but for the values that name the coupling", "program": "dft", "known_error": "In our tests on 80 compounds of Cu or Ag, HSE06 missed the measured gap by 0.35 eV on average, and was usually too narrow."}, "notes": ["The remaining notes are on the crystal's structure and ground state.", "r²SCAN binds monovalent Cu in halides too weakly against divalent Cu and the metal, by 0.3 to 0.5 eV for each Cu atom in our tests against measurement. So it makes the real CuCl, CuBr and CuI unstable, and halides with less Cu too stable."], "values": {"band_gap_eV": 3.69, "gap_type": "direct", "valence_top_at": "Γ", "conduction_bottom_at": "Γ", "least_direct_gap_eV": 3.69, "band_gap_with_spin_orbit_eV": 3.67}, "structure": {"cell": {"a": 8.984, "b": 4.104, "c": 9.295, "beta": 104.58}, "sites": [["K", "2e", 0.1924, 0.25, 0.2259], ["Na", "2e", 0.656, 0.25, 0.1402], ["Cu", "2e", 0.0659, 0.25, 0.5789], ["Br", "2e", 0.1033, 0.25, 0.8503], ["Br", "2e", 0.5536, 0.25, 0.8206], ["Br", "2e", 0.7875, 0.25, 0.4739]], "relaxed_in": "r²SCAN+rVV10", "starting_structure": "a calculated one from the Alexandria database"}, "ground_state": {"method": "r²SCAN+rVV10", "program": "dft", "energy_above_hull_meV_per_atom": 28, "band_gap_eV": 2.39, "magnetic_order": "none"}, "notes_on_the_results": {"notes": ["The gap with spin–orbit coupling is HSE06's, less the 0.02 eV that the coupling takes from the gap in r²SCAN on this structure."]}, "run_times": {"this_property": ["HSE06 single point with band energies (12 atoms, 30 k-points, bands at 6 k-points): 24 s on 16 vCPUs (Intel Xeon).", "r²SCAN single point, 2 runs (12 atoms): 15 s (30 k-points) and 27 s (120 k-points) on 4 vCPUs (Intel Xeon).", "r²SCAN single point with band energies (12 atoms, 30 k-points, bands at 84 k-points): 13 s on 16 vCPUs (Intel Xeon).", "r²SCAN single point with band energies (12 atoms, 30 k-points, bands at 12 k-points): 16 s on 4 vCPUs (Intel Xeon).", "r²SCAN+SOC single point with band energies (12 atoms, 30 k-points, with a search for the band edges over many further k-points): 20 s on 16 vCPUs (Intel Xeon).", "Together these used 19 vCPU-minutes.", "Of these, the runs added for a study of the band edges with spin–orbit coupling (methods run: r²SCAN, r²SCAN+SOC) used 13 vCPU-minutes.", "A calculation may also rest on runs that weren't added for it."]}}